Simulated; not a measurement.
{"formula": "RbNa2NbO4", "space_group": "I-42m", "property": "phonon spectrum", "method": {"name": "harmonic phonons by finite displacements in r²SCAN", "program": "The DFT code for the forces and phonopy 4.13 for the interpolation, with our own scripts for the force constants and sums", "known_error": "In our tests of r²SCAN on insulators without moments, the highest optical frequency at Γ, without any longitudinal shift, was typically 1.3% from the measured one (91 crystals) and the entropy at 298 K 1.2% (62), with nine in ten within about 6 and 4%, but one soft polar mode was 30% too low."}, "notes": ["The force constants are from frozen waves at 10 distinct wavevectors, on a superlattice that is at least 15 Å across.", "The LO–TO splitting is from Born charges and ε∞ found by perturbation theory with r²SCAN.", "The sums over the modes are given whether or not the crystal survives to each temperature, and leave out anharmonicity and thermal expansion.", "An instability between the calculated wavevectors could be missed, as could a weak one to a uniform strain.", "The Debye temperature is that of a Debye spectrum with the same mean frequency, and can lie far from the usual one, which rests on the sound waves.", "Wavevectors q are in the reciprocal axes of the conventional cell.", "The remaining notes are on the crystal's structure and ground state.", "In a wide-gap oxide of Ti, V, Nb, Ta, Mo or W, the gap in r²SCAN is typically 0 to 15% below the measured edge of absorption, by our tests."], "caution": "Some of these results are doubtful; see the notes after them.", "structure": {"cell": {"a": 5.923, "c": 7.642}, "sites": [["Rb", "2a", 0, 0, 0], ["Na", "4d", 0, 0.5, 0.25], ["Nb", "2b", 0, 0, 0.5], ["O", "8i", 0.1814, 0.1814, 0.3603]], "relaxed_in": "r²SCAN", "starting_structure": "a calculated one from the Alexandria database"}, "values": {"has_imaginary_modes": false, "highest_frequency_cm-1": 819, "optical_frequencies_at_gamma_cm-1": [106, 111, 111, 158, 168, 168, 177, 218, 218, 235, 235, 264, 287, 309, 344, 354, 354, 700, 712, 712, 809], "frequencies_at_zone_boundary_cm-1": {"q = (0, 0, 1)": [61, 61, 81, 91, 100, 100, 102, 136, 136, 173, 199, 199, 230, 245, 245, 293, 343, 343, 354, 385, 731, 731, 762, 819], "q = (1/2, 1/2, 0)": [63, 73, 77, 91, 97, 120, 127, 141, 152, 177, 184, 216, 218, 235, 279, 290, 340, 345, 359, 368, 723, 735, 750, 817], "q = (1/2, 0, 1/2)": [71, 81, 81, 85, 93, 102, 139, 154, 166, 187, 190, 209, 222, 237, 269, 294, 310, 344, 356, 380, 708, 729, 776, 816]}, "dispersion_cm-1": {"(ζ, 0, 0)": {"ζ = 0": [0, 0, 0, 106, 111, 116, 158, 168, 177, 179, 218, 220, 235, 249, 264, 287, 309, 344, 354, 377, 700, 712, 802, 809], "ζ = 1/4*": [21, 30, 69, 100, 109, 111, 150, 166, 169, 192, 197, 219, 235, 239, 272, 289, 309, 348, 352, 375, 704, 718, 790, 813], "ζ = 1/2": [56, 58, 87, 89, 105, 114, 132, 150, 154, 184, 193, 219, 226, 237, 268, 303, 303, 350, 351, 374, 715, 736, 769, 817], "ζ = 3/4*": [68, 76, 78, 86, 95, 99, 110, 142, 143, 182, 190, 208, 236, 239, 250, 295, 332, 346, 349, 381, 726, 745, 754, 819], "ζ = 1": [61, 61, 81, 91, 100, 100, 102, 136, 136, 173, 199, 199, 230, 245, 245, 293, 343, 343, 354, 385, 731, 731, 762, 819]}, "(ζ, ζ, 0)": {"ζ = 0": [0, 0, 0, 106, 111, 116, 158, 168, 177, 179, 218, 220, 235, 249, 264, 287, 309, 344, 354, 377, 700, 712, 802, 809], "ζ = 1/8*": [22, 30, 46, 103, 106, 117, 155, 162, 180, 182, 204, 219, 230, 247, 270, 287, 311, 347, 356, 373, 702, 714, 795, 812], "ζ = 1/4": [45, 57, 84, 92, 99, 112, 148, 156, 168, 182, 191, 219, 223, 241, 276, 288, 319, 352, 361, 365, 710, 718, 782, 815], "ζ = 3/8*": [64, 69, 87, 87, 92, 121, 137, 142, 153, 179, 188, 218, 218, 236, 279, 289, 331, 353, 357, 366, 722, 723, 764, 817], "ζ = 1/2": [63, 73, 77, 91, 97, 120, 127, 141, 152, 177, 184, 216, 218, 235, 279, 290, 340, 345, 359, 368, 723, 735, 750, 817]}, "(0, 0, ζ)": {"ζ = 0": [0, 0, 0, 111, 111, 114, 168, 168, 177, 203, 218, 218, 235, 235, 264, 287, 330, 344, 354, 354, 712, 712, 785, 809], "ζ = 1/4*": [24, 24, 39, 107, 107, 111, 165, 165, 166, 197, 216, 216, 237, 237, 257, 293, 330, 352, 352, 353, 715, 715, 782, 811], "ζ = 1/2": [46, 46, 72, 98, 98, 102, 139, 157, 157, 185, 210, 210, 240, 240, 244, 298, 335, 348, 348, 369, 722, 722, 774, 815], "ζ = 3/4*": [60, 60, 88, 95, 95, 95, 107, 145, 145, 176, 202, 202, 234, 243, 243, 296, 344, 344, 347, 381, 728, 728, 766, 818], "ζ = 1": [61, 61, 81, 91, 100, 100, 102, 136, 136, 173, 199, 199, 230, 245, 245, 293, 343, 343, 354, 385, 731, 731, 762, 819]}}, "density_of_states": {"bin_width_cm-1": 50, "percent_of_modes": [2, 18, 11, 14, 14, 8, 8, 9, 0, 0, 0, 0, 0, 0, 9, 4, 4]}, "mean_frequency_cm-1": 291, "mean_frequency_by_element_cm-1": {"Rb": 91, "Na": 193, "Nb": 269, "O": 395}, "debye_temperature_of_the_mean_frequency_K": 558, "widest_gap_cm-1": 315, "branch_groups": [{"branches": 15, "range_cm-1": [0, 279], "kinetic_energy_percent": {"Na": 38, "O": 28, "Rb": 20, "Nb": 14}}, {"branches": 5, "range_cm-1": [287, 385], "kinetic_energy_percent": {"O": 88}}, {"branches": 3, "range_cm-1": [700, 802], "kinetic_energy_percent": {"O": 79, "Nb": 21}}, {"branches": 1, "range_cm-1": [809, 819], "kinetic_energy_percent": {"O": 99}}], "zero_point_energy_meV_per_atom": 54.1, "vibrational_free_energy_meV_per_atom": {"50 K": 54, "100 K": 51, "200 K": 36, "298 K": 13, "600 K": -96, "1000 K": -297}, "vibrational_entropy_J_per_K_mol_atoms": {"50 K": 2.7, "100 K": 8.5, "200 K": 18.7, "298 K": 26.4, "600 K": 41.9, "1000 K": 54.2}, "isochoric_heat_capacity_J_per_K_mol_atoms": {"50 K": 5.3, "100 K": 11.6, "200 K": 17.7, "298 K": 20.5, "600 K": 23.5, "1000 K": 24.4}, "isochoric_specific_heat_at_298_K_J_per_g_K": 0.569, "mean_on_site_force_constant_N_per_m": {"Rb": 48, "Na": 57, "Nb": 754, "O": 203}, "rms_displacement_along_one_axis_at_298_K_Å": null, "rms_displacement_along_one_axis_at_0_K_Å": {"Rb": 0.049, "Na": 0.067, "Nb": 0.038, "O": 0.066}, "rms_displacement_by_axis_at_298_K_Å": null}, "ground_state": {"method": "r²SCAN", "program": "dft", "energy_above_hull_meV_per_atom": 20, "magnetic_order": "none"}, "notes_on_the_results": {"notes": ["The optical frequencies at Γ are without the shift of the longitudinal modes, which takes none above the highest.", "The zone's boundary is listed only where a wave doubles the cell. The softest mode there has 60% of its kinetic energy on Rb, 28% on O and 11% on Na, and moves the atoms mostly perpendicular to c. Rb moves furthest.", "In the interpolation, a few waves near zero frequency give 14% of the atoms' mass-weighted mean square displacement when warm. So the displacements at 298 K are unsettled and may be far off, and those at 0 K and the sums at 50 to 200 K are less sure than the rest.", "The dispersion's lines are in the reciprocal axes of the conventional cell, and run from Γ up to the wave that doubles the primitive cell. A point with * is interpolated, which is least sure for the lowest branches, and can make a real mode imaginary. At ζ = 0 the longitudinal modes have their shift for that direction. Here the interpolation may well make the lowest modes too soft."]}, "run_times": {"this_property": ["r²SCAN single point, 78 runs: from 11 s (8 atoms, 4×4×4 k-mesh) to 69 s (32 atoms, 16 k-points) on 4 vCPUs (Intel Xeon), summing to 44 min.", "r²SCAN DFPT permittivity and Born charges with their ground state (8 atoms, 75 k-points, further k-points of its own for the field's response): 17 s on 4 vCPUs (Intel Xeon).", "phonopy, phonon spectrum and thermal properties from given force constants (8 atoms): 2 s on 4 vCPUs (AMD EPYC).", "phonopy, phonon density of states from given force constants (8 atoms): 2 s on 4 vCPUs (AMD EPYC).", "phonopy, phonon dispersion from given force constants (8 atoms): 2 s on 4 vCPUs (AMD EPYC).", "Together these used 2.9 vCPU-hours."]}}